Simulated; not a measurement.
{"formula": "MgAl2Si2", "space_group": "P-3m1", "property": "Seebeck coefficient against doping and temperature", "of": {"carriers": "holes"}, "method": {"name": "Boltzmann equation at a constant relaxation time, on r²SCAN's bands with spin–orbit coupling", "program": "The DFT code and BoltzTraP2 26.3.1", "known_error": "In our tests on six undoped semimetals at 300 K, it had the wrong sign in four, and missed the measured coefficients by 9 to 177 μV/K. In later tests with the DFT code on ScAs and WSi₂, whose bands overlap by over 1 eV, it had the right signs, and missed their small coefficients by up to 7 μV/K. Our only test on a doped crystal whose bands overlap by over 0.1 eV in r²SCAN was Cu₃SbSe₄, which is really a semiconductor, and there it missed measured coefficients by up to 340 μV/K."}, "notes": ["BoltzTraP2 interpolated the bands from 798 k-points that symmetry leaves distinct, and misses further points near the edges by about 8 meV.", "Each mass is that of one parabolic band with as many holes and the same conductivity or Seebeck coefficient. Those are of the holes alone, and count the undoped crystal's own among them.", "The values without an axis are for grains of all orientations side by side.", "While one sign of carrier conducts, the coefficient depends on how the relaxation time changes with energy, and not on its length. The second set of values has scattering in proportion to the density of states, which in doped crystals missed measurements by more, nearly always falling short, and sometimes had the wrong sign. Among undoped semimetals it had the measured sign in CoSi, NbP, NbAs, TaAs and ScAs, but on r²SCAN's bands not in Fe₂VAl.", "Doping only moves the Fermi level in the static crystal's bands, which is crude at 10²¹ per cm³. Phonon drag and polarons are left out, and whether the crystal can be so doped or so heated isn't calculated."], "caution": "Some of these results are doubtful; see the notes after them.", "structure": {"cell": {"a": 4.065, "c": 6.668}, "sites": [["Mg", "1a", 0, 0, 0], ["Al", "2d", "1/3", "2/3", 0.3661], ["Si", "2d", "1/3", "2/3", 0.7543]], "relaxed_in": "r²SCAN", "starting_structure": "a calculated one from the Materials Project"}, "values": {"net_doping_per_cm3": [1e+18, 1e+19, 1e+20, 1e+21], "seebeck_coefficient_microvolt_per_K": {"300 K": [-16, -15, -13, 15], "600 K": [-29, -28, -24, 23], "900 K": [-39, -38, -33, 24]}, "seebeck_coefficient_with_scattering_by_density_of_states_microvolt_per_K": {"300 K": [-18, -17, -13, 17], "600 K": [-29, -29, -24, 20], "900 K": [-34, -34, -29, 16]}, "seebeck_coefficient_by_axis_microvolt_per_K": {"a": {"300 K": [-27, -27, -24, 18], "600 K": [-47, -47, -42, 23], "900 K": [-61, -60, -55, 20]}, "c": {"300 K": [3, 4, 5, 12], "600 K": [6, 6, 8, 23], "900 K": [5, 6, 9, 31]}}, "conductivity_over_relaxation_time_1e18_per_ohm_m_s": {"300 K": [69, 69, 67, 69], "600 K": [76, 75, 74, 74], "900 K": [85, 85, 83, 82]}, "conductivity_over_relaxation_time_by_axis_1e18_per_ohm_m_s": {"a": {"300 K": [66, 66, 63, 58], "600 K": [74, 73, 70, 64], "900 K": [85, 85, 82, 74]}, "c": {"300 K": [76, 77, 77, 92], "600 K": [80, 80, 80, 94], "900 K": [84, 84, 85, 98]}}, "undoped_seebeck_coefficient_microvolt_per_K": {"300 K": -16, "600 K": -29, "900 K": -39}, "undoped_seebeck_coefficient_with_scattering_by_density_of_states_microvolt_per_K": {"300 K": -18, "600 K": -29, "900 K": -34}, "undoped_seebeck_coefficient_by_axis_microvolt_per_K": {"a": {"300 K": -27, "600 K": -47, "900 K": -61}, "c": {"300 K": 3, "600 K": 6, "900 K": 5}}, "undoped_conductivity_over_relaxation_time_1e18_per_ohm_m_s": {"300 K": 69, "600 K": 76, "900 K": 85}, "undoped_conductivity_over_relaxation_time_by_axis_1e18_per_ohm_m_s": {"a": {"300 K": 66, "600 K": 74, "900 K": 86}, "c": {"300 K": 76, "600 K": 80, "900 K": 84}}, "undoped_carriers_of_each_sign_per_cm3": {"300 K": 4.2e+20, "600 K": 4.6e+20, "900 K": 5.2e+20}, "fermi_level_below_the_valence_band_top_eV": {"300 K": [0.19, 0.19, 0.2, 0.34], "600 K": [0.19, 0.19, 0.2, 0.34], "900 K": [0.19, 0.19, 0.2, 0.34]}, "conductivity_mass_in_electron_masses": {"300 K": [0.48, 0.48, 0.49, 0.5], "600 K": [0.48, 0.48, 0.49, 0.51], "900 K": [0.49, 0.49, 0.49, 0.52]}, "seebeck_mass_in_electron_masses": {"300 K": [1.1, 1.1, 1.1, 1.1], "600 K": [1.1, 1.1, 1.1, 1.1], "900 K": [1.1, 1.1, 1.1, 1.2]}, "highest_power_factor_over_relaxation_time_1e10_W_per_m_K2_s": {"300 K": 1.6, "600 K": 4.0, "900 K": 4.9}, "doping_at_that_power_factor_per_cm3": {"300 K": 1e+21, "600 K": 1e+21, "900 K": 1e+21}, "seebeck_coefficient_at_that_power_factor_microvolt_per_K": {"300 K": 15, "600 K": 23, "900 K": 24}, "overlap_of_these_bands_eV": 0.48}, "ground_state": {"method": "r²SCAN", "program": "dft", "energy_above_hull_meV_per_atom": 38, "magnetic_order": "none"}, "notes_on_the_results": {"notes": ["The undoped crystal's own electrons and holes change the coefficient by 10 μV/K or more up to 10²¹ per cm³ at 300 K, up to 10²¹ at 600 K and up to 10²¹ at 900 K, and the second set's often at heavier doping and lower temperature too. Those values, of which some even have their sign reversed, hang on the overlap, and on giving electrons and holes the same relaxation time. r²SCAN can close a real gap. HSE06 gives these bands no gap.", "The bands have an overlap of 0.48 eV, against an overlap of 0.48 eV without spin–orbit coupling. A narrow gap or an overlap can change much with the method, and these results with it.", "Within 0.3 eV of their top, the valence bands have maxima at a point near k = (0.06, 0.05, 0) (one valley), at Γ (one valley, 0.11 eV lower) and at Γ (one valley, 0.17 eV lower). Here k is in the reciprocal axes of the conventional cell. Valleys with a barrier of under 15 meV between them count as one.", "If the real crystal has a gap, even HSE06 may leave it too narrow or closed, since the structure was relaxed without one, which can move the bonds that set it.", "The undoped values hang on the overlap, and the coefficient above all on the assumption that electrons and holes have the same relaxation time.", "The highest power factor is sought among the dopings of 10¹⁷ to 10²¹ per cm³ that give the coefficient the carriers' own sign, and leave the Fermi level within 0.5 eV of the overlap. At 300, 600 and 900 K it is still rising at one of those limits. At 300, 600 and 900 K its coefficient is under 100 μV/K in size, so the carriers' own conduction of heat would leave a poor thermoelectric."]}, "run_times": {"this_property": ["r²SCAN+SOC single point with band energies, 4 runs (5 atoms, 600 k-points): from 10 s (bands at 54 k-points) to 15 s (bands at 260 k-points) on 16 vCPUs (AMD EPYC), summing to 50 s.", "BoltzTraP2, band interpolation and Boltzmann transport (5 atoms, 8 bands, 798 irreducible k-points): 50 s on 4 vCPUs (AMD EPYC).", "BoltzTraP2, band interpolation and search for valleys (5 atoms, 8 bands, 798 irreducible k-points): 44 s on 4 vCPUs (AMD EPYC).", "Together these used 20 vCPU-minutes."]}}